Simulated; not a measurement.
{"formula": "Ni3Ir2Ga3", "space_group": "Cmmm", "property": "optical response and colour of a metal", "method": {"name": "r²SCAN", "program": "dft", "known_error": "In our tests on 21 metals, its reflectance near 633 nm missed the measured one by 4 percentage points in the median, but by 19 to 28 in copper, TiN and AuAl₂, and in an earlier test by 38 in VN."}, "notes": ["The spectrum is that of independent particles, without local fields or spin–orbit coupling. The free electrons' damping isn't calculated, but taken as 0.1 eV. The transitions between bands are smeared by 0.1 eV, and their lifetimes, which would smooth peaks and dips, are left out.", "A reflectance is a flat surface's at normal incidence, and the colour is that of its mirror reflection in daylight. They and ε are means over polarisations. The film is free-standing and has that mean ε, and the sunlight is AM1.5G. The sphere is far smaller than the wavelength, and a value for a range is a mean over photon energy.", "These are the figures of the magnetic order that is given, and can change much with that order. The plasma energy and colour can be far off if the moments are false.", "The lowest plasmon is taken as the first energy at which ε₁ rises through zero with an ε₂ under 2, or under 5 if that zero is sharp. The strongest peak of energy loss can lie far higher. Over 8 eV ε₁ often grazes zero, so the plasmon can be many eV wide, and another zero could have counted. Its energy hasn't been tested against measurement."], "caution": "The crystal's structure or ground state is in some doubt; see the notes after the results.", "structure": {"cell": {"a": 6.916, "b": 7.591, "c": 3.861}, "sites": [["Ni", "2a", 0, 0, 0], ["Ni", "4e", 0.25, 0.25, 0], ["Ir", "4h", 0.2751, 0, 0.5], ["Ga", "2b", 0.5, 0, 0], ["Ga", "4j", 0, 0.2202, 0.5]], "relaxed_in": "r²SCAN", "starting_structure": "a calculated one, made by putting other elements into a structure from the Materials Project or the Crystallography Open Database and relaxing it with the learned potential PET-OMat"}, "values": {"unscreened_plasma_energy_of_free_electrons_eV": 3.85, "least_unscreened_plasma_energy_over_polarisations_eV": 3.35, "polarisation_of_plasmon_and_onset": "along a", "lowest_plasmon_eV": 18.88, "interband_onset_eV": null, "reflectance_percent": {"450 nm": 50, "550 nm": 60, "633 nm": 62, "650 nm": 62}, "permittivity_at_633_nm": {"ε1": -6.6, "ε2": 24}, "interband_ε2": {"0.5 eV": 58, "0.75 eV": 48, "1 eV": 39, "1.25 eV": 37, "1.5 eV": 31, "2 eV": 23, "3 eV": 11, "5 eV": 7.6}, "plasmonic_quality_−ε1/ε2_at_633_nm": 0.27, "colour_CIELAB": {"L*": 82, "a*": -1, "b*": 9, "C*": 9}, "sunlight_absorbed_by_an_opaque_piece_percent": 39, "daylight_through_a_10_nm_film_percent": 23, "width_of_hyperbolic_range_eV": 0.0, "absorption_of_a_small_sphere_in_water_um2_per_um3": {"400 to 700 nm": 18, "700 to 1350 nm": 4.2}, "mean_interband_ε2_from_800_to_2500_nm": 42}, "ground_state": {"method": "r²SCAN", "program": "dft", "energy_above_hull_meV_per_atom": 0, "magnetic_order": "ferromagnetic"}, "notes_on_the_results": {"notes": ["The free electrons' plasma energy is 3.85 eV (4.1 along a, 4.0 along b and 3.4 along c). The plasmon is given for light polarised along a, where the crystal conducts best. That polarisation's ε₁ first rises through zero at 3.75 eV, but with an ε₂ of 9.2 that is too damped to count as a plasmon. The lowest zero that is sharp, or has little loss, is the plasmon at 18.88 eV.", "For light polarised along a, the ε₂ of the transitions between bands is already over 1 at 0.3 eV, the lowest energy that is looked at, so no onset is given. A clear window, in which it stays under 1 just above the plasmon, is looked for only where the plasmon lies under 5 eV.", "At 633 nm, depending on the polarisation, it reflects 64% along a, 63% along b and 61% along c, a contrast of 3 points.", "The absorption of a small sphere of it in water has no strong, clear peak between 0.5 and 5 eV, but rises to 48 μm² per μm³ by 5 eV. The sphere's plasmon needs ε₁ near −3.5 and a small ε₂.", "From 6.51 eV to 8 eV, the highest that is looked at, ε₁ is negative for one polarisation and positive for another, and that is the widest of several such stretches. But to count as hyperbolic it has to be larger in size than ε₂ in both, and no such range is 0.05 eV wide. Within that stretch it comes nearest at 7.04 eV, where ε is −1.1 + 7.4i along a, −0.22 + 7.7i along b and 1.6 + 6.5i along c.", "The remaining notes are on the crystal's structure and ground state.", "DFT often gives a metal weak moments that the real one lacks, so this one's may not be real.", "Spin–orbit coupling takes the ground state's largest spin moment from 0.35 to 0.23 μB."]}, "run_times": {"this_property": ["r²SCAN single point with independent-particle optics (8 atoms, 1,000 k-points, 124 bands, k·p interpolation between the k-points, spin-polarised): 82 s on 16 vCPUs (AMD EPYC)."]}}